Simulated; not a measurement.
{"formula": "Ag3Cl3F", "space_group": "Cmcm", "property": "electric field gradients and quadrupole couplings", "method": {"name": "r²SCAN+rVV10", "program": "dft", "known_error": "In our tests on 74 crystals, none a known magnet or with a U, 83 quadrupole couplings lay typically 10% from the measured ones, but small ones can be far off, and in four salts with nearly degenerate d orbitals Fe's Mössbauer splittings were mostly 1.6 to 3 times too large."}, "notes": ["The gradients are for atoms at rest. Vzz is the tensor's principal value of largest size. A coupling is the size of eQVzz/h, for the isotope's tabulated quadrupole moment Q (Stone, IAEA, INDC(NDS)-0833, 2021). A site's number counts its element's sites in the structure's order.", "The gradients are those of the magnetic state, whose order, uneven filling of the orbitals or slight distortion can give a site a gradient or an asymmetry that the structure's symmetry forbids. Where it makes a site's atoms differ, the largest is given. An NQR line leaves out the hyperfine field of that order, which would split it.", "The remaining notes are on the crystal's structure and ground state.", "Without a U, r²SCAN+rVV10 can turn an insulating oxide or halide with moments into a metal.", "r²SCAN+rVV10 can give a metal moments that are too large, or that the real one lacks, and can choose the wrong order."], "caution": "Some of these results are doubtful; see the notes after them.", "structure": {"cell": {"a": 9.433, "b": 11.666, "c": 5.214}, "sites": [["Ag", "4c", 0, 0.1344, 0.25], ["Ag", "8g", 0.2254, 0.3771, 0.25], ["Cl", "4c", 0, 0.8819, 0.25], ["Cl", "8g", 0.2274, 0.6238, 0.25], ["F", "4c", 0, 0.3407, 0.25]], "relaxed_in": "r²SCAN+rVV10", "starting_structure": "a calculated one from the Alexandria database"}, "values": {"sites": {"Ag1": {"Vzz_1e21_V_per_m2": 5.3, "asymmetry": 0.17}, "Ag2": {"Vzz_1e21_V_per_m2": 2.66, "asymmetry": 0.4}, "Cl1": {"Vzz_1e21_V_per_m2": -12.5, "asymmetry": 0.41, "Vzz_axis": "along b", "isotope": "35Cl", "quadrupole_coupling_size_MHz": 24.7, "highest_NQR_line_MHz": 12.7}, "Cl2": {"Vzz_1e21_V_per_m2": 8.85, "asymmetry": 0.52, "Vzz_axis": "along c (towards a neighbouring Ag)", "isotope": "35Cl", "quadrupole_coupling_size_MHz": 17.5, "highest_NQR_line_MHz": 9.12}, "F": {"Vzz_1e21_V_per_m2": 12.3, "asymmetry": 0.53}}}, "ground_state": {"method": "r²SCAN+rVV10", "program": "dft", "energy_above_hull_meV_per_atom": 23, "magnetic_order": "ferromagnetic", "kind_of_order_is_decided_in_this_method": false}, "notes_on_the_results": {"notes": ["By Löwdin's projections, Cl1's p orbital along the axis of Vzz holds 1.95 electrons, and the two across it 1.78 each on average; Cl2's p orbital along the axis of Vzz holds 1.76 electrons, and the two across it 1.88 each on average. These counts move charge from anions to cations, so they compare only between sites with like neighbours, and to about 0.03 electron. In our tests an imbalance of under 0.2 electron followed the gradient poorly.", "At Ag1, Ag2 and F, a coarser mesh of k-points may change the gradient by up to a quarter, or by 0.04 × 10²¹ V/m² where it is small.", "The remaining notes are on the crystal's structure and ground state.", "The crystal's relaxation moved far from the starting structure.", "The crystal's strongest bonds, judged by their lengths, formed layers before its relaxation, and now form a three-dimensional network.", "The magnetic order is undecided, since a rougher run with opposed spins, which are slight within the atomic spheres, ended near or below parallel spins and wasn't followed up."]}, "run_times": {"this_property": ["r²SCAN+rVV10 single point with electric field gradients, 2 runs (14 atoms, spin-polarised): 52 s (336 k-points) and 1.7 min (686 k-points) on 16 vCPUs (Intel Xeon).", "r²SCAN+rVV10 single point (14 atoms, 336 k-points, spin-polarised): 78 s on 16 vCPUs (Intel Xeon).", "Together these used 62 vCPU-minutes."]}}